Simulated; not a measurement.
{"formula": "SmPd2Ga2", "space_group": "I4/mmm", "property": "orbital make-up of the electronic states", "method": {"name": "r²SCAN, with Löwdin's projections of the states", "program": "our DFT code", "known_error": "In our tests on 61 crystals, our DFT code and VASP agreed within 0.05 eV on a centre and 1 point on a share nine times in ten, but another choice of orbitals often changes a share by 10 to 60% of itself, and typically moves a centre by 0.1 eV, or by 0.3 for an early metal's d and 0.7 for a metal's p."}, "notes": ["Our DFT code projects the states on free atoms' orbitals, made orthogonal by Löwdin's method, and our own script averages over energy, so counts and shares are approximate.", "A shell's centre is the mean energy of the middle 80% of its filled states, over all its element's atoms, and its marks are the means around their 10% and 90% points. Its count includes its share of the bonds, so a formally empty shell has one too.", "Energies are from the Fermi level, and states are counted down to −12 eV, or −17 for Sm 5d, Ga 4s and Ga 4p. A shell may have gaps between its marks, so its centre is a mean and needn't be a level. Weight in a distant band can pull a mark far out, and the centre too.", "Densities of states are of both spins, and are converged to about 5%, except beside narrow peaks and in dips. Those at the Fermi level are averaged over about 0.1 eV, so beside a steep edge they take in its tail.", "The rest of the states lies in shells that aren't named, such as most elements' outer s, or in no orbital, as between the atoms. Most metals' empty p shells aren't projected on, so their neighbours' counts and shares take in part of that weight.", "The d shell of Sm is wide enough to take in part of the neighbours' states, so its weight in the filled states and at the Fermi level can be too high.", "The remaining notes are on the crystal's structure and ground state.", "A real form can lie above another if it is made at high pressure or temperature. DFT can also misrank two forms, as r²SCAN puts rutile above anatase, and hcp Co above bcc.", "Sm is calculated as trivalent, with its 4f electrons held in the core, so their moment and levels are left out. Its PAW file is pslibrary's, regenerated with an added f projector that was set by agreement with VASP."], "caution": "The crystal's structure or ground state is in some doubt; see the notes after the results.", "values": {"filled_shells": {"Sm 5d": {"electrons_per_atom": 2.0, "centre_eV": -2.36, "lower_mark_eV": -6.7, "upper_mark_eV": -0.2}, "Pd 4d": {"electrons_per_atom": 9.2, "centre_eV": -3.46, "lower_mark_eV": -4.9, "upper_mark_eV": -2.1}, "Ga 4s": {"electrons_per_atom": 1.1, "centre_eV": -6.96, "lower_mark_eV": -8.6, "upper_mark_eV": -2.2}, "Ga 4p": {"electrons_per_atom": 2.3, "centre_eV": -2.85, "lower_mark_eV": -6.0, "upper_mark_eV": -0.4}}, "states_at_the_fermi_level_per_eV_per_atom": 0.67, "mean_states_per_eV_per_atom_in_ranges_from_the_fermi_level": {"−1.5 to 0 eV": 0.47, "−0.3 to 0 eV": 0.72, "0 to 0.3 eV": 0.71, "0 to 1.5 eV": 0.48}, "shares_at_the_fermi_level_percent": {"Ga 4p": 35, "Sm 5d": 29, "Pd 4d": 26, "Ga 4s": 3, "the rest": 7}, "states_at_the_fermi_level_per_eV_per_atom_of_its_element": {"Sm 5d": 0.98, "Pd 4d": 0.44, "Ga 4s": 0.043, "Ga 4p": 0.58}}, "structure": {"cell": {"a": 4.219, "c": 10.456}, "sites": [["Sm", "2a", 0, 0, 0], ["Pd", "4d", 0, 0.5, 0.25], ["Ga", "4e", 0, 0, 0.3792]], "relaxed_in": "r²SCAN", "starting_structure": "a measured one from the Crystallography Open Database"}, "ground_state": {"method": "r²SCAN", "program": "our DFT code", "energy_above_hull_meV_per_atom": 26, "magnetic_order_without_4f_moments": "none"}, "notes_on_the_results": {"notes": ["Within 1.5 eV of the Fermi level the density of states, per eV and atom and averaged over about 0.1 eV, is highest (0.75) at −0.15 eV. It stays above half of that from −1.13 to +0.83 eV. Within 1.5 eV of the Fermi level it is lowest (0.28) at −1.40 eV.", "The remaining notes are on the crystal's structure and ground state.", "Another structure of this formula, one built by analogy with a form of CePd₂Ga₂, in space group P4/nmm, lies 21 meV per atom below the crystal."]}, "run_times": {"this_property": ["Our DFT code, r²SCAN single point with density of states (5 atoms, 9×9×9 k-mesh, 17×17×17 k-mesh for the density of states): 36 s on 4 vCPUs (AMD EPYC)."]}}